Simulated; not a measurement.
{"formula": "Ba2RhTiO6", "space_group": "Fm-3m", "property": "band gap", "method": {"name": "HSE06, without phonons or spin–orbit coupling", "program": "dft", "known_error": "In our tests HSE06 and r²SCAN disagreed on which magnets are half-metals, as on Co₂MnSi and Co₂FeSi, and we have no test of one spin's gap against measurement."}, "notes": ["HSE06 exaggerates a metal's splitting of the spins, and can make a half-metal of one that really has no such gap, or no moments.", "The calculation keeps the crystal's symmetry, so it could miss a gap that needs orbitals or charges to order, or atoms to pair.", "Spin–orbit coupling, which is left out, can open a gap in a partly filled 4d or 5d shell.", "An atomic sphere holds only a third to three quarters of a 4d or 5d ion's spin.", "The remaining notes are on the crystal's structure and ground state.", "Without a U, r²SCAN can turn an insulating oxide or halide with moments into a metal.", "r²SCAN can give a metal moments that are too large, or that the real one lacks, and can choose the wrong order."], "caution": "Some of these results are doubtful; see the notes after them.", "values": {"band_gap_eV": 0.0, "gap_of_one_spin_eV": 2.84, "sizes_of_the_largest_moments_within_atomic_spheres_μB": {"Rh": 0.46}}, "structure": {"cell": {"a": 7.989}, "sites": [["Ba", "8c", 0.25, 0.25, 0.25], ["Rh", "4a", 0, 0, 0], ["Ti", "4b", 0.5, 0.5, 0.5], ["O", "24e", 0.2526, 0, 0]], "relaxed_in": "r²SCAN", "starting_structure": "a calculated one from the Alexandria database"}, "ground_state": {"method": "r²SCAN", "program": "dft", "energy_above_hull_meV_per_atom": 12, "band_gap_eV": 0.0, "magnetic_order": "ferromagnetic"}, "notes_on_the_results": {"notes": ["It is a half-metal in HSE06: the majority spin has a gap of 2.84 eV, with the Fermi level about 0.6 eV above the gap's lower edge.", "HSE06's state is the lower of two that were found with the d or f orbitals filled differently, by 14 meV per atom.", "In r²SCAN it is a half-metal too.", "The remaining notes are on the crystal's structure and ground state.", "The Rh ions lie on a symmetry axis and, by a rough count from the net moment, may have their d level partly filled. Uniform strains that split it led to no clearly lower state, but no run started from a Jahn–Teller distortion that alternates from ion to ion. So r²SCAN could have missed a gap that needs such a distortion, or an order of the orbitals or charges.", "The ground state leaves out spin–orbit coupling, which is strong on Rh, and can change or remove the moments, and with them the order and any gap."]}, "run_times": {"this_property": ["HSE06 single point with band energies, 2 runs (10 atoms, 5×5×5 k-mesh, bands at 4 k-points, spin-polarised): 91 s to 1.9 min each on 16 vCPUs (AMD EPYC).", "PBEsol+U single point, 4 runs (10 atoms, 3×3×3 k-mesh, spin-polarised): 5 to 7 s each on 4 vCPUs (AMD EPYC), summing to 25 s.", "PBEsol+U search for the lowest filling of the orbitals (10 atoms, 3×3×3 k-mesh, spin-polarised, light settings): 11 s on 4 vCPUs (AMD EPYC).", "Together these used 57 vCPU-minutes."]}}